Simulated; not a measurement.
{"formula": "Sn4(C2O4)(PO4)2", "space_group": "P2_1/c", "property": "core-level binding energy in X-ray photoemission", "of": {"line": "Sn 3d5/2"}, "method": {"name": "HSE06 without the valence electrons' spin–orbit coupling, with a core electron taken out of one atom in a supercell of 160 atoms, and the valence electrons relaxed (ΔSCF)", "program": "dft", "known_error": "In our tests without moments, this calculation in HSE06 put 15 measured lines of elements past Ti too low by 0.4 to 2.8 eV, so only differences between one element's crystals should be set against measurements."}, "notes": ["The hole leaves the supercell charged. The DFT code adds 0.34 eV for its periodic images, with the electrons' permittivity of 3.2 to 3.8 that it gives in r²SCAN.", "Counted from the valence band's top, an energy tells as much of that top as of the atom's charge, and a spectrum that is counted from the Fermi level would lie higher.", "The sites of Sn are numbered as the structure lists them, and a value without a site is the mean over its atoms.", "The energies are the calculation's own, with no measured line to set their scale. In the supercell, the DFT code's search for a lower state of the electrons was off. Satellites, vibrations and surfaces are left out.", "The remaining notes are on the crystal's structure and ground state.", "The gap in r²SCAN is typically 20 to 30% too narrow, by our tests."], "structure": {"cell": {"a": 4.753, "b": 5.899, "c": 22.227, "beta": 96.16}, "sites": [["Sn", "4e", 0.2309, 0.128, 0.0682], ["Sn", "4e", 0.2512, 0.6589, 0.183], ["C", "4e", 0.4382, 0.5858, 0.0213], ["P", "4e", 0.2242, 0.7322, 0.8268], ["O", "4e", 0.0904, 0.1841, 0.6627], ["O", "4e", 0.2415, 0.5928, 0.2764], ["O", "4e", 0.2663, 0.5121, 0.0558], ["O", "4e", 0.348, 0.5018, 0.8109], ["O", "4e", 0.3648, 0.6692, 0.3867], ["O", "4e", 0.4828, 0.2132, 0.982]], "relaxed_in": "r²SCAN", "starting_structure": "a calculated one from the Materials Project"}, "values": {"binding_energy_from_the_valence_band_top_eV": 482.71, "binding_energy_from_the_valence_band_top_by_site_eV": {"Sn1": 482.81, "Sn2": 482.62}, "counted_from": "the valence band's top"}, "ground_state": {"method": "r²SCAN", "program": "dft", "energy_above_hull_meV_per_atom": 112, "magnetic_order": "none"}, "notes_on_the_results": {"notes": ["The same calculation in plain r²SCAN gives a mean of 485.47 eV. Part of that difference is the core's own, and alike in all of the element's crystals."]}, "run_times": {"this_property": ["HSE06 single point (40 atoms, 12 k-points): 39 s on 16 vCPUs (AMD EPYC).", "r²SCAN DFPT permittivity and Born charges with their ground state (40 atoms, 30 k-points, further k-points of its own for the field's response): 56 s on 16 vCPUs (AMD EPYC).", "pydefect, image-charge correction: 2 s on 4 vCPUs (AMD EPYC).", "HSE06 ΔSCF core-level binding energy from a ground state and a spin-polarised core-hole run, 2 runs (160 atoms, 3 k-points): 79 min to 1.7 h each on 32 vCPUs.", "r²SCAN single point (40 atoms, 12 k-points): 18 s on 4 vCPUs (AMD EPYC).", "r²SCAN ΔSCF core-level binding energy from a ground state and a spin-polarised core-hole run, 2 runs (160 atoms, 3 k-points): 5.0 to 5.1 min each on 16 vCPUs (AMD EPYC).", "Together these used 100 vCPU-hours."]}}